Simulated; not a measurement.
{"material": "ZrO2 with Y on 6.25% of the cation sites and H on 3.12% of the anion sites, stress-free", "series": ["ZrO2 with 2 Y on cation sites and 2 X on anion sites, in a cell of 32 formula units, stress-free: the element X changes", "Fluorite oxides with 2 Y on cation sites and 2 H on anion sites, in a cell of 32 formula units, stress-free: the host changes", "ZrO2 with 2 X on cation sites and 2 H on anion sites, in a cell of 32 formula units, stress-free: the element X changes", "ZrO2 with n Y on cation sites and n H on anion sites, in a cell of 32 formula units, stress-free: the number n changes"], "method": "Plane-wave PAW DFT in our DFT code, with static nuclei, in a neutral periodic cell of 32 formula units, Zr30Y2O62H2. Structures were searched with the learned potential PET-MAD, which also proposed the steps, and relaxed on r²SCAN+rVV10's forces at the k-point (¼, ¼, ¼). Values in r²SCAN, PBEsol and LDA are each relaxed again in that functional, on its own lattice, and HSE06's are single points on the r²SCAN+rVV10 structures. Energies, gaps and charges are taken on four k-points that include Γ, after a search for lower electronic states, which also tries spin in the main method, and in the others if the gap is narrow. A gap is between the last filled and the first empty level there, a defect's included. The smooth cutoff is centred at 570 eV, or 510 eV in HSE06. The cell's edges are free and its angles held. The polar phase's long axis is a, its polar and spacer layers alternate along b, and its polar axis is c. Space groups are those of the pure oxides. The starting state was tested for a plateau by relaxing its atoms further, towards 0.001 eV/Å, and then its cell if they moved, and any fall of over 0.5 meV per formula unit was kept. The reversed states and any minimum on a route weren't tested so. The cations are in one fixed quasi-random arrangement. Coordinations are Hoppe's effective ones, with their weighted bond lengths. The dopants' and vacancies' sites aren't searched again in the reversed state, so it can differ in energy. Uniform reversal is a climbing elastic band on which the rows of anions along c are held in step, as is the ions' net shift along a and b. The atoms are otherwise free. A barrier is its top over the starting state. That top wasn't tested for a second unstable direction, so a lower way may lie beside it. The polarisation is half the charge that a reversal moves along c, by Berry phases. Those phases, and the images' and the reversed state's energies, are at (¼, ¼, ¼). The steepest slope is the field along c at which the band's own path would run downhill throughout. Nothing is relaxed in a field, so it only estimates the intrinsic coercive field. Real films switch by nuclei and moving walls, at lower fields. The free path holds no atoms, and its barrier depends on the cell's size. It was searched with PET-MAD, on which its way between the saddles rests. The other methods have only the saddle that is highest in the main one.", "known_errors": ["The checks against measurements give mean differences, for r²SCAN+rVV10 unless another method is named. Our marks were set beforehand. A value's is in brackets, and changes between compositions or stresses have to be within 50% of their size, with 80% going the right way.", "The polarisation by the tetragonal route, against spontaneous ones inferred from Y-doped HfO2 films: 12% off on 3 values (mark 20%). This met our marks.", "That polarisation, against √3 times the remanent one of (111) HfO2 films with Ce, Y or Zr: 2.1 times as large on 5 values (mark 20%); the changes are 46% off; 2 of 2 go the right way. This missed our marks. A remanent value counts only the part of a film that is polar and switches.", "The steepest slope of a uniform reversal's energy against its polarisation, on the route where it's least, against the coercive fields along c of (111) HfO2 films with Ce, Y or Zr: 7.7 times as large on 5 values (mark 50%). This missed our marks. Films switch by nuclei and moving walls.", "Barriers have no measured values. Other dopants weren't checked, nor the effects of vacancies or strain.", "VASP's r²SCAN+rVV10 differs by 4% on 22 barriers (of 74 meV per formula unit on average).", "In undoped crystals, on 24 barriers (of 106 meV per formula unit on average), the differences from the RPA are 5% for r²SCAN+rVV10, 7% for r²SCAN, 5% for PBEsol, 9% for LDA and 12% for HSE06.", "The free path is searched twice, the second time harder, and the lower sound one is kept. ", "Our DFT code warns that the Berry phases' mesh is coarse, but 2×2×4 k-points changed 15 polarisations by 0.3% at most.", "Another quasi-random arrangement of the dopants changed 48 uniform barriers by 11% on average, and 37 meV per formula unit at most."], "doubts": ["Some of these results are doubtful; see the notes after them."], "starting_state": {"r²SCAN+rVV10": {"a_b_c_A": [5.277, 5.074, 5.104], "volume_per_cation_site_A3": 34.16, "by_element": {"Y": {"coordination": 6.9, "bond_A": 2.257, "bader_charge_e": 2.23}, "Zr": {"coordination": 6.7, "bond_A": 2.144, "bader_charge_e": 2.68}, "O": {"coordination": 3.4, "bond_A": 2.148, "bader_charge_e": -1.35}, "H": {"coordination": 3.0, "bond_A": 2.16, "bader_charge_e": -0.66}}, "mean_anion_shifts_from_fluorite_A": {"tetragonal_along_a": 0.353, "polar_along_c": 0.278, "antipolar_along_c": 0.273}}, "gap_eV": {"r²SCAN+rVV10": 4.35, "HSE06": 5.45}}, "uniform_reversal": {"by the tetragonal structure": {"motion": "The threefold oxygens go back through their fluorite sites, and the same layers end polar.", "barrier_meV_per_formula_unit": {"r²SCAN+rVV10": 41.1, "r²SCAN": 40.2, "PBEsol": 39.9, "LDA": 37.5, "HSE06": 39.9}, "polarisation_uC_per_cm2": {"r²SCAN+rVV10": 49.2, "r²SCAN": 47.3, "PBEsol": 49.9, "LDA": 51.7}, "steepest_slope_as_a_field_there_and_back_MV_per_cm": {"r²SCAN+rVV10": [8.7, 7.5], "r²SCAN": [8.3, 7.1], "PBEsol": [8.5, 7.5], "LDA": [7.9, 7.2]}, "reversed_state's_energy_meV_per_formula_unit": {"r²SCAN+rVV10": 17.5, "r²SCAN": 16.9, "PBEsol": 16.4, "LDA": 16.8}, "r²SCAN+rVV10": {"tetragonal_minimum": "yes", "anions'_mean_travel_against_the_cations_A": 0.551, "effective_charge_of_an_anion_over_that_travel_e": -1.9, "images": {"charge_switched_uC_per_cm2": [0.0, 6.8, 13.4, 20.5, 28.7, 37.7, 48.8, 60.6, 69.5, 75.5, 84.7, 91.6, 98.3], "energy_meV_per_formula_unit": [0.0, 5.5, 17.1, 28.1, 32.4, 28.7, 23.9, 30.2, 38.9, 41.1, 33.3, 22.5, 17.5], "largest_force_left_eV_per_A": 0.04}}, "top": {"r²SCAN+rVV10": {"a_b_c_A": [5.247, 5.1, 5.114], "volume_per_cation_site_A3": 34.21, "by_element": {"Y": {"coordination": 7.1, "bond_A": 2.262, "bader_charge_e": 2.23}, "Zr": {"coordination": 6.4, "bond_A": 2.137, "bader_charge_e": 2.69}, "O": {"coordination": 3.2, "bond_A": 2.143, "bader_charge_e": -1.35}, "H": {"coordination": 2.9, "bond_A": 2.153, "bader_charge_e": -0.65}}, "mean_anion_shifts_from_fluorite_A": {"tetragonal_along_a": 0.302, "polar_along_c": -0.138, "antipolar_along_c": -0.11}}, "gap_eV": {"r²SCAN+rVV10": 4.51, "HSE06": 5.56}}}, "with the layers changing roles": {"motion": "The spacer layers turn polar as the polar ones turn into spacers. Halfway is the Pbcn structure, or the tetragonal one where the antipolar shift vanishes.", "barrier_meV_per_formula_unit": null, "another_way": "In r²SCAN+rVV10 this band keeps an antipolar shift halfway, as the Pbcn structure does. A second band to the same state, begun by the tetragonal structure, has a barrier of 50.4 meV per formula unit.", "polarisation_uC_per_cm2": {"r²SCAN+rVV10": 50.4, "r²SCAN": 48.4, "PBEsol": 51.3, "LDA": 53.3}, "reversed_state's_energy_meV_per_formula_unit": {"r²SCAN+rVV10": 24.2, "r²SCAN": 23.8, "PBEsol": 22.9, "LDA": 24.9}, "no_field": "The r²SCAN+rVV10 band left this route.", "antipolar_shift_near_halfway_A": {"r²SCAN+rVV10": 0.22, "r²SCAN": 0.03, "PBEsol": 0.01, "LDA": 0.04}, "r²SCAN+rVV10": {"anions'_mean_travel_against_the_cations_A": 0.555, "effective_charge_of_an_anion_over_that_travel_e": -1.94, "images": {"charge_switched_uC_per_cm2": [0.0, 5.7, 12.4, 21.4, 32.6, 42.6, 37.2, 29.4, 36.4, 59.8, 76.9, 89.3, 100.9], "energy_meV_per_formula_unit": [0.0, 3.9, 14.3, 29.9, 57.1, 88.3, 69.8, 43.7, 30.9, 34.3, 50.5, 36.6, 24.2], "largest_force_left_eV_per_A": 0.07}}, "top": {"r²SCAN+rVV10": {"a_b_c_A": [5.432, 5.087, 5.134], "volume_per_cation_site_A3": 35.46, "by_element": {"Y": {"coordination": 6.8, "bond_A": 2.266, "bader_charge_e": 2.24}, "Zr": {"coordination": 5.7, "bond_A": 2.103, "bader_charge_e": 2.69}, "O": {"coordination": 2.9, "bond_A": 2.109, "bader_charge_e": -1.35}, "H": {"coordination": 2.9, "bond_A": 2.152, "bader_charge_e": -0.65}}, "mean_anion_shifts_from_fluorite_A": {"tetragonal_along_a": 0.401, "polar_along_c": 0.045, "antipolar_along_c": 0.217}}, "gap_eV": {"r²SCAN+rVV10": 4.79, "HSE06": 5.86}}}, "across the cation planes": {"motion": "The threefold oxygens go on through a plane of cations, by the Pbcm structure. That moves charge the opposite way to the other two routes.", "barrier_meV_per_formula_unit": {"r²SCAN+rVV10": 125.4, "r²SCAN": 137.5, "PBEsol": 130.5, "LDA": 127.6, "HSE06": 157.7}, "polarisation_uC_per_cm2": {"r²SCAN+rVV10": 65.6, "r²SCAN": 66.9, "PBEsol": 65.5, "LDA": 65.5}, "steepest_slope_as_a_field_there_and_back_MV_per_cm": {"r²SCAN+rVV10": [13.2, 13.3], "r²SCAN": [14.1, 14.1], "PBEsol": [13.9, 13.9], "LDA": [13.9, 13.9]}, "reversed_state's_energy_meV_per_formula_unit": {"r²SCAN+rVV10": 0.0, "r²SCAN": 0.0, "PBEsol": 0.0, "LDA": -0.1}, "r²SCAN+rVV10": {"anions'_mean_travel_against_the_cations_A": 0.72, "effective_charge_of_an_anion_over_that_travel_e": -1.94, "images": {"charge_switched_uC_per_cm2": [0.0, 8.6, 19.2, 33.2, 49.1, 65.7, 82.1, 98.1, 112.1, 122.7, 131.3], "energy_meV_per_formula_unit": [0.0, 7.9, 32.4, 71.6, 109.6, 125.3, 109.8, 71.8, 32.3, 7.9, 0.0], "largest_force_left_eV_per_A": 0.04}}, "top": {"r²SCAN+rVV10": {"a_b_c_A": [5.308, 5.017, 5.008], "volume_per_cation_site_A3": 33.34, "by_element": {"Y": {"coordination": 6.8, "bond_A": 2.257, "bader_charge_e": 2.22}, "Zr": {"coordination": 6.0, "bond_A": 2.122, "bader_charge_e": 2.67}, "O": {"coordination": 3.0, "bond_A": 2.115, "bader_charge_e": -1.34}, "H": {"coordination": 2.1, "bond_A": 2.107, "bader_charge_e": -0.65}}, "mean_anion_shifts_from_fluorite_A": {"tetragonal_along_a": 0.371, "polar_along_c": 0.626, "antipolar_along_c": 0.626}}, "gap_eV": {"r²SCAN+rVV10": 4.53, "HSE06": 5.58}}}}, "easiest_uniform_route": {"r²SCAN+rVV10": "by the tetragonal structure", "r²SCAN": "by the tetragonal structure", "PBEsol": "by the tetragonal structure", "LDA": "by the tetragonal structure", "HSE06": "by the tetragonal structure"}, "lowest_free_path_found": {"search": "PET-MAD relaxed 14 paths, towards 3 reversed states. The one that was kept, by its r²SCAN+rVV10 top, began as the route by the tetragonal structure, taken as a moving front. It has 2 high summits in PET-MAD, of which r²SCAN+rVV10 refined 1.", "barrier_meV_per_formula_unit": {"r²SCAN+rVV10": 37.9, "r²SCAN": 37.2, "PBEsol": 36.4, "LDA": 33.6, "HSE06": 36.8}, "note": "Its rows of oxygen are in step at its top, as at a saddle of uniform reversal, though a single atom can lead the motion there. That top is lower than the bands above found.", "r²SCAN+rVV10": {"barrier_eV_per_cell": 1.21, "rows_of_oxygen_at_the_top": {"under a fifth of the way": 0, "on their way": 6, "over four fifths of the way": 2}}, "top": {"r²SCAN+rVV10": {"a_b_c_A": [5.245, 5.097, 5.115], "volume_per_cation_site_A3": 34.19, "by_element": {"Y": {"coordination": 7.4, "bond_A": 2.275, "bader_charge_e": 2.23}, "Zr": {"coordination": 6.4, "bond_A": 2.138, "bader_charge_e": 2.69}, "O": {"coordination": 3.3, "bond_A": 2.144, "bader_charge_e": -1.35}, "H": {"coordination": 2.9, "bond_A": 2.147, "bader_charge_e": -0.65}}, "mean_anion_shifts_from_fluorite_A": {"tetragonal_along_a": 0.302, "polar_along_c": -0.143, "antipolar_along_c": -0.117}}, "gap_eV": {"r²SCAN+rVV10": 4.51, "HSE06": 5.58}}}, "changes": {"from": "ZrO2, stress-free", "the barrier to uniform reversal by the tetragonal structure, in meV per formula unit": {"r²SCAN+rVV10": -1.1, "r²SCAN": -0.6, "PBEsol": -1.6, "LDA": -1.5, "HSE06": -1.2, "methods_agree_on_the_sign": "too close to tell"}, "the barrier to uniform reversal across the cation planes, in meV per formula unit": {"r²SCAN+rVV10": -3.7, "r²SCAN": -4.9, "PBEsol": -4.3, "LDA": -3.1, "HSE06": -6.1, "methods_agree_on_the_sign": "yes"}, "the barrier on the lowest free path found, in meV per formula unit": {"r²SCAN+rVV10": -4.3, "r²SCAN": -3.6, "PBEsol": -5.2, "LDA": -4.7, "HSE06": -4.1, "methods_agree_on_the_sign": "yes"}, "the polarisation that reverses by the tetragonal structure, in μC/cm²": {"r²SCAN+rVV10": -4.5, "r²SCAN": -4.4, "PBEsol": -4.6, "LDA": -4.7, "methods_agree_on_the_sign": "yes"}, "the polarisation that reverses across the cation planes, in μC/cm²": {"r²SCAN+rVV10": -0.9, "r²SCAN": -0.9, "PBEsol": -0.7, "LDA": -0.6, "methods_agree_on_the_sign": "yes"}}, "r²SCAN+rVV10_structure_at_the_top_by_the_tetragonal_structure": {"cell_A": [[10.494, 0.0, 0.0], [0.0, 10.2, 0.0], [0.0, 0.0, 10.228]], "fractional_positions": {"Y": "0.9950 0.0068 0.0267; 0.2520 0.5038 0.2765", "Zr": "0.9932 0.0042 0.5291; 0.0101 0.2435 0.2787; 0.0068 0.2512 0.7766; 0.9926 0.5075 0.0294; 0.9944 0.4982 0.5214; 0.0090 0.7482 0.2767; 0.0098 0.7413 0.7703; 0.2538 0.0008 0.2759; 0.2578 0.0048 0.7762; 0.2398 0.2436 0.0205; 0.2429 0.2474 0.5274; 0.2594 0.5071 0.7799; 0.2390 0.7496 0.0281; 0.2442 0.7456 0.5276; 0.4904 0.0065 0.0297; 0.4900 0.0035 0.5271; 0.5083 0.2415 0.2826; 0.5074 0.2498 0.7772; 0.4960 0.5084 0.0245; 0.4909 0.5046 0.5270; 0.5076 0.7426 0.2802; 0.5102 0.7497 0.7765; 0.7598 0.0043 0.2787; 0.7533 0.0085 0.7723; 0.7385 0.2440 0.0299; 0.7435 0.2481 0.5267; 0.7576 0.5031 0.2781; 0.7609 0.5066 0.7779; 0.7384 0.7456 0.0332; 0.7459 0.7461 0.5262", "O": "0.1455 0.1241 0.1514; 0.1042 0.1094 0.3967; 0.1459 0.1149 0.6462; 0.1120 0.1279 0.8944; 0.0906 0.3652 0.1313; 0.1519 0.3552 0.3894; 0.0866 0.3603 0.6310; 0.1639 0.3668 0.8807; 0.1365 0.6219 0.1410; 0.1033 0.6197 0.4019; 0.1471 0.6177 0.6507; 0.1058 0.6187 0.8960; 0.0970 0.8633 0.1420; 0.1666 0.8587 0.3821; 0.0877 0.8601 0.6290; 0.1556 0.8660 0.8813; 0.3915 0.1454 0.1464; 0.3540 0.1319 0.4000; 0.3962 0.1334 0.6509; 0.3554 0.1327 0.8987; 0.4125 0.3851 0.3791; 0.3365 0.3903 0.6307; 0.4119 0.3889 0.8839; 0.3941 0.6315 0.1486; 0.3628 0.6398 0.4066; 0.3986 0.6323 0.6548; 0.3563 0.6363 0.9015; 0.3363 0.8972 0.1225; 0.4163 0.8941 0.3730; 0.3381 0.8894 0.6284; 0.4164 0.8927 0.8756; 0.6402 0.1111 0.1492; 0.6074 0.1108 0.3997; 0.6445 0.1194 0.6480; 0.6026 0.1188 0.8983; 0.5742 0.3567 0.1279; 0.6641 0.3546 0.3756; 0.5863 0.3614 0.6286; 0.6648 0.3635 0.8795; 0.6421 0.6126 0.1496; 0.6075 0.6106 0.3982; 0.6483 0.6187 0.6486; 0.6071 0.6186 0.8986; 0.5815 0.8552 0.1257; 0.6657 0.8546 0.3765; 0.5895 0.8642 0.6303; 0.6739 0.8622 0.8794; 0.8850 0.1438 0.1564; 0.8563 0.1310 0.4049; 0.8956 0.1328 0.6516; 0.8514 0.1339 0.8981; 0.8299 0.3981 0.1186; 0.9091 0.3885 0.3745; 0.8364 0.3896 0.6277; 0.9169 0.3990 0.8735; 0.8915 0.6357 0.1510; 0.8548 0.6311 0.4002; 0.8991 0.6293 0.6467; 0.8573 0.6472 0.8964; 0.8350 0.8892 0.1270; 0.9132 0.8892 0.3802; 0.8397 0.8863 0.6338", "H": "0.3346 0.3940 0.1124; 0.9160 0.8949 0.8603"}}, "notes_on_the_results": {"doubts": ["In r²SCAN+rVV10 the band with the layers changing roles doubles back, so its top (88.3 meV per formula unit) isn't counted as this route's barrier, and nor are the other methods'."]}, "run_times": ["tighter r²SCAN+rVV10 relaxations of the phases in our DFT code, 12 runs (96 atoms): 53 to 93 s each on 8 vCPUs (AMD EPYC 9755).", "one route's r²SCAN+rVV10 relaxations and elastic bands in our DFT code, with starts and steps from PET-MAD, 5 runs (96 atoms): 559 to 992 s each on 8 vCPUs (AMD EPYC 9755).", "a search for paths with PET-MAD, and its r²SCAN+rVV10 saddles in our DFT code, 2 runs (96 atoms): 1,249 to 1,761 s each on 16 vCPUs (AMD EPYC 9755, Intel Xeon 6975P-C).", "r²SCAN+rVV10 single points in our DFT code, with a search for lower electronic states and Bader charges (96 atoms): 1,526 s on 8 vCPUs (AMD EPYC 9755).", "the phases, bands and saddle relaxed again in r²SCAN, in our DFT code, with steps from PET-MAD (96 atoms): 2,581 s on 8 vCPUs (AMD EPYC 9755).", "tighter r²SCAN relaxations of the phases in our DFT code (96 atoms): 219 s on 8 vCPUs (AMD EPYC 9755).", "r²SCAN single points in our DFT code, with a search for lower electronic states (96 atoms): 623 s on 8 vCPUs (AMD EPYC 9755).", "the phases, bands and saddle relaxed again in PBEsol, in our DFT code, with steps from PET-MAD (96 atoms): 1,322 s on 8 vCPUs (AMD EPYC 9755).", "tighter PBEsol relaxations of the phases in our DFT code (96 atoms): 123 s on 8 vCPUs (AMD EPYC 9755).", "PBEsol single points in our DFT code, with a search for lower electronic states (96 atoms): 172 s on 8 vCPUs (AMD EPYC 9755).", "the phases, bands and saddle relaxed again in LDA, in our DFT code, with steps from PET-MAD (96 atoms): 2,208 s on 8 vCPUs (AMD EPYC 9755).", "tighter LDA relaxations of the phases in our DFT code (96 atoms): 117 s on 8 vCPUs (AMD EPYC 9755).", "LDA single points in our DFT code, with a search for lower electronic states (96 atoms): 127 s on 8 vCPUs (AMD EPYC 9755).", "HSE06 single points in our DFT code, with a search for lower electronic states (96 atoms): 53 s on one H100.", "r²SCAN+rVV10 single points in our DFT code, with a search for lower electronic states and Berry phases (96 atoms): 1,996 s on 8 vCPUs (AMD EPYC 9755).", "r²SCAN single points in our DFT code, with a search for lower electronic states and Berry phases (96 atoms): 1,796 s on 8 vCPUs (AMD EPYC 9755).", "PBEsol single points in our DFT code, with a search for lower electronic states and Berry phases (96 atoms): 510 s on 8 vCPUs (AMD EPYC 9755).", "LDA single points in our DFT code, with a search for lower electronic states and Berry phases (96 atoms): 396 s on 8 vCPUs (AMD EPYC 9755).", "r²SCAN+rVV10 single points in our DFT code, with a search for lower electronic states, 3 runs (96 atoms): 165 to 207 s each on 8 vCPUs (AMD EPYC 9755)."]}